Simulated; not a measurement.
{"formula": "Ba3Ir2H12", "space_group": "P-3m1", "property": "phonon spectrum", "method": {"name": "harmonic phonons by finite displacements in r²SCAN", "program": "The DFT code for the forces and phonopy 4.13 for the interpolation, with our own scripts for the force constants and sums", "known_error": "In our tests of r²SCAN on insulators without moments, the highest optical frequency at Γ, without any longitudinal shift, was typically 1.3% from the measured one (91 crystals) and the entropy at 298 K 1.2% (62), with nine in ten within about 6 and 4%, but one soft polar mode was 30% too low."}, "notes": ["The force constants are from frozen waves at 4 distinct wavevectors, on a superlattice that is at least 10 Å across.", "The LO–TO splitting is from Born charges and ε∞ found by perturbation theory with r²SCAN.", "The sums over the modes are given whether or not the crystal survives to each temperature, and leave out anharmonicity and thermal expansion.", "An instability between the calculated wavevectors could be missed, as could a weak one to a uniform strain.", "The Debye temperature is that of a Debye spectrum with the same mean frequency, and can lie far from the usual one, which rests on the sound waves.", "The dispersion's lines are in the reciprocal axes of the conventional cell, and run from Γ up to the wave that doubles the primitive cell. A point with * is interpolated, which is least sure for the lowest branches, and can make a real mode imaginary. At ζ = 0 the longitudinal modes have their shift for that direction.", "The values leave out spin–orbit coupling.", "The remaining notes are on the crystal's structure and ground state.", "The gap in r²SCAN is typically 20 to 30% too narrow, by our tests.", "With spin–orbit coupling a gap in r²SCAN is usually too narrow, so it needn't be nearer the real one than the gap without."], "values": {"has_imaginary_modes": false, "highest_frequency_cm-1": 2059, "optical_frequencies_at_gamma_cm-1": [47, 47, 53, 53, 68, 90, 111, 112, 119, 119, 121, 121, 391, 391, 395, 395, 492, 493, 741, 748, 790, 790, 791, 791, 821, 821, 824, 824, 869, 879, 899, 899, 939, 939, 939, 939, 1640, 1640, 1660, 1672, 1672, 1740, 2031, 2031, 2046, 2046, 2049, 2055], "frequencies_at_zone_boundary_cm-1": {"A": [27, 27, 32, 32, 49, 58, 58, 61, 100, 114, 119, 119, 121, 121, 145, 383, 383, 403, 403, 492, 493, 740, 749, 790, 790, 792, 792, 820, 820, 825, 825, 873, 881, 899, 899, 938, 938, 940, 940, 1627, 1627, 1684, 1684, 1731, 1740, 2031, 2031, 2045, 2045, 2049, 2056], "L": [36, 40, 54, 57, 62, 62, 67, 82, 90, 105, 111, 113, 120, 125, 141, 385, 401, 402, 407, 498, 505, 737, 740, 792, 794, 798, 802, 819, 820, 825, 825, 873, 876, 901, 902, 940, 942, 945, 947, 1634, 1638, 1647, 1669, 1708, 1727, 2032, 2037, 2042, 2045, 2053, 2055], "M": [43, 46, 49, 55, 57, 62, 76, 82, 89, 105, 109, 113, 120, 131, 132, 393, 395, 402, 405, 498, 505, 737, 740, 792, 793, 800, 801, 820, 821, 824, 824, 872, 875, 901, 901, 941, 942, 945, 946, 1627, 1652, 1656, 1675, 1697, 1724, 2031, 2037, 2042, 2045, 2053, 2054]}, "dispersion_cm-1": {"(ζ, 0, 0)": {"ζ = 0": [0, 0, 0, 47, 47, 53, 67, 68, 90, 111, 112, 119, 121, 121, 161, 391, 391, 395, 395, 492, 493, 741, 748, 791, 791, 791, 794, 821, 821, 824, 824, 869, 879, 899, 899, 939, 939, 939, 939, 1640, 1660, 1672, 1672, 1712, 1740, 2031, 2032, 2046, 2046, 2049, 2055], "ζ = 1/4*": [29, 30, 48, 52, 58, 63, 67, 72, 90, 101, 105, 116, 121, 126, 152, 392, 395, 396, 400, 495, 499, 739, 744, 791, 792, 796, 798, 820, 821, 824, 824, 870, 877, 900, 900, 940, 940, 942, 943, 1633, 1644, 1674, 1686, 1703, 1720, 2031, 2034, 2044, 2046, 2050, 2059], "ζ = 1/2": [43, 46, 49, 55, 57, 62, 76, 82, 89, 105, 109, 113, 120, 131, 132, 393, 395, 402, 405, 498, 505, 737, 740, 792, 793, 800, 801, 820, 821, 824, 824, 872, 875, 901, 901, 941, 942, 945, 946, 1627, 1652, 1656, 1675, 1697, 1724, 2031, 2037, 2042, 2045, 2053, 2054]}, "(ζ, ζ, 0)": {"ζ = 0": [0, 0, 0, 47, 47, 53, 67, 68, 90, 111, 112, 119, 121, 121, 161, 391, 391, 395, 395, 492, 493, 741, 748, 791, 791, 791, 794, 821, 821, 824, 824, 869, 879, 899, 899, 939, 939, 939, 939, 1640, 1660, 1672, 1672, 1712, 1740, 2031, 2032, 2046, 2046, 2049, 2055], "ζ = 1/3*": [39, 47, 47, 68, 68, 75, 81, 81, 89, 99, 99, 120, 124, 124, 126, 397, 397, 401, 403, 502, 502, 738, 738, 796, 796, 799, 799, 820, 822, 822, 826, 874, 874, 902, 902, 943, 944, 944, 944, 1648, 1648, 1661, 1671, 1671, 1724, 2025, 2042, 2044, 2044, 2054, 2054], "ζ = 1/2": [43, 46, 49, 55, 57, 62, 76, 82, 89, 105, 109, 113, 120, 131, 132, 393, 395, 402, 405, 498, 505, 737, 740, 792, 793, 800, 801, 820, 821, 824, 824, 872, 875, 901, 901, 941, 942, 945, 946, 1627, 1652, 1656, 1675, 1697, 1724, 2031, 2037, 2042, 2045, 2053, 2054]}, "(0, 0, ζ)": {"ζ = 0": [0, 0, 0, 47, 47, 53, 53, 90, 94, 112, 119, 119, 121, 121, 145, 391, 391, 395, 395, 492, 493, 741, 749, 791, 791, 791, 791, 821, 821, 824, 824, 874, 879, 899, 899, 939, 939, 939, 939, 1640, 1640, 1672, 1672, 1730, 1740, 2031, 2031, 2046, 2046, 2050, 2055], "ζ = 1/4*": [16, 16, 28, 41, 41, 56, 56, 77, 99, 113, 119, 119, 121, 121, 145, 386, 386, 400, 400, 492, 493, 740, 749, 790, 790, 792, 792, 820, 820, 825, 825, 873, 880, 899, 899, 938, 938, 939, 939, 1632, 1632, 1679, 1679, 1731, 1740, 2031, 2031, 2046, 2046, 2049, 2056], "ζ = 1/2": [27, 27, 32, 32, 49, 58, 58, 61, 100, 114, 119, 119, 121, 121, 145, 383, 383, 403, 403, 492, 493, 740, 749, 790, 790, 792, 792, 820, 820, 825, 825, 873, 881, 899, 899, 938, 938, 940, 940, 1627, 1627, 1684, 1684, 1731, 1740, 2031, 2031, 2045, 2045, 2049, 2056]}}, "density_of_states": {"bin_width_cm-1": 200, "percent_of_modes": [29, 5, 7, 11, 25, 0, 0, 0, 12, 0, 12]}, "mean_frequency_cm-1": 812, "mean_frequency_by_element_cm-1": {"Ba": 85, "Ir": 108, "H": 1111}, "debye_temperature_of_the_mean_frequency_K": 1558, "widest_gap_cm-1": 680, "branch_groups": [{"branches": 15, "range_cm-1": [0, 161], "kinetic_energy_percent": {"Ba": 60, "Ir": 39}}, {"branches": 4, "range_cm-1": [383, 411], "kinetic_energy_percent": {"H": 100}}, {"branches": 2, "range_cm-1": [492, 505], "kinetic_energy_percent": {"H": 100}}, {"branches": 2, "range_cm-1": [737, 749], "kinetic_energy_percent": {"H": 99}}, {"branches": 4, "range_cm-1": [790, 802], "kinetic_energy_percent": {"H": 99}}, {"branches": 4, "range_cm-1": [819, 827], "kinetic_energy_percent": {"H": 100}}, {"branches": 2, "range_cm-1": [869, 881], "kinetic_energy_percent": {"H": 99}}, {"branches": 2, "range_cm-1": [899, 902], "kinetic_energy_percent": {"H": 100}}, {"branches": 4, "range_cm-1": [938, 947], "kinetic_energy_percent": {"H": 99}}, {"branches": 6, "range_cm-1": [1627, 1741], "kinetic_energy_percent": {"H": 99}}, {"branches": 6, "range_cm-1": [2025, 2059], "kinetic_energy_percent": {"H": 100}}], "zero_point_energy_meV_per_atom": 151.0, "vibrational_free_energy_meV_per_atom": {"50 K": 150, "100 K": 148, "200 K": 137, "298 K": 122, "600 K": 52, "1000 K": -82}, "vibrational_entropy_J_per_K_mol_atoms": {"50 K": 3.2, "100 K": 7.2, "200 K": 12.6, "298 K": 16.8, "600 K": 27.2, "1000 K": 37.2}, "isochoric_heat_capacity_J_per_K_mol_atoms": {"50 K": 4.6, "100 K": 6.7, "200 K": 9.3, "298 K": 11.9, "600 K": 17.7, "1000 K": 21.3}, "isochoric_specific_heat_at_298_K_J_per_g_K": 0.251, "mean_on_site_force_constant_N_per_m": {"Ba": 75, "Ir": 506, "H": 92}, "rms_displacement_along_one_axis_at_298_K_Å": {"Ba": 0.122, "Ir": 0.104, "H": 0.179}, "rms_displacement_along_one_axis_at_0_K_Å": {"Ba": 0.042, "Ir": 0.036, "H": 0.143}, "rms_displacement_by_axis_at_298_K_Å": {"Ba": {"c": 0.127, "perpendicular to c": 0.119}, "Ir": {"c": 0.103, "perpendicular to c": 0.105}, "H": {"c": 0.185, "perpendicular to c": 0.176}}}, "structure": {"cell": {"a": 5.48, "c": 8.887}, "sites": [["Ba", "1a", 0, 0, 0], ["Ba", "2d", "1/3", "2/3", 0.3592], ["Ir", "2d", "1/3", "2/3", 0.7596], ["H", "6i", 0.1867, 0.8133, 0.6528], ["H", "6i", 0.4733, 0.5267, 0.8716]], "relaxed_in": "r²SCAN", "starting_structure": "a calculated one from the Materials Project"}, "ground_state": {"method": "r²SCAN", "program": "dft", "energy_above_hull_meV_per_atom": 0, "magnetic_order": "none"}, "notes_on_the_results": {"notes": ["The optical frequencies at Γ are without the shift of the longitudinal modes, which takes none above the highest.", "The zone's boundary is listed only where a wave doubles the cell. The softest mode there has 57% of its kinetic energy on Ir and 41% on Ba, and moves the atoms mostly perpendicular to c."]}, "run_times": {"this_property": ["r²SCAN single point, 15 runs (17 atoms, 72 k-points): 10 to 20 s each on 4 vCPUs (AMD EPYC), summing to 4.2 min.", "r²SCAN single point, 39 runs (34 atoms, 36 k-points): 10 to 15 s each on 16 vCPUs (AMD EPYC), summing to 7.7 min.", "r²SCAN DFPT permittivity and Born charges with their ground state (17 atoms, 75 k-points, further k-points of its own for the field's response): 11 s on 16 vCPUs (AMD EPYC).", "phonopy, phonon spectrum and thermal properties from given force constants (17 atoms): 13 s on 4 vCPUs (Intel Xeon).", "phonopy, phonon density of states from given force constants (17 atoms): 6 s on 4 vCPUs (Intel Xeon).", "phonopy, phonon dispersion from given force constants (17 atoms): 2 s on 4 vCPUs (Intel Xeon).", "Together these used 2.4 vCPU-hours."]}}